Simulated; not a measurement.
{"formula": "BaPr2FeS5", "space_group": "I4/mcm", "property": "band gap and magnetic moments under pressure", "method": {"name": "r²SCAN, from cells of slightly less and more volume with the shape and atoms relaxed, at 0 K", "program": "our DFT code", "known_error": "In our tests of r²SCAN on nine mostly stiff crystals without moments, the gap's dE/d ln V was on average 1.0 eV from the measured one and its dE/dP 7 meV per GPa, though a soft crystal's error per GPa can be many times that, and those tests say nothing of a magnet's slopes; none of those tests used our PAW files with 4f in the core."}, "notes": ["With 4f held in the core, the band edges are those of the other electrons, and the real crystal may have a 4f level between them.", "The remaining notes are on the crystal's structure and ground state.", "Pr is calculated as trivalent, with its 4f electrons held in the core, so their moment and levels are left out. Its PAW file is pslibrary's, regenerated with an added f projector that was set by agreement with VASP.", "r²SCAN can choose the wrong magnetic order, or give one to a crystal that really has none."], "caution": "Some of these results are doubtful; see the notes after them.", "structure": {"cell": {"a": 7.943, "c": 13.522}, "sites": [["Ba", "4a", 0, 0, 0.25], ["Pr", "8h", 0.1618, 0.6618, 0], ["Fe", "4b", 0, 0.5, 0.25], ["S", "4c", 0, 0, 0], ["S", "16l", 0.1484, 0.6484, 0.3633]], "relaxed_in": "r²SCAN", "starting_structure": "a calculated one from the Materials Project"}, "values": {"gap_slope_with_pressure_meV_per_GPa": 3.6, "gap_slope_with_log_volume_eV": -0.24, "least_direct_gap_slope_with_log_volume_eV": -0.26, "log_moment_slope_with_log_volume": 0.01, "hydrostatic_bulk_modulus_GPa": 65.3}, "ground_state": {"method": "r²SCAN", "program": "our DFT code", "energy_above_hull_meV_per_atom": 11, "band_gap_eV": 0.23, "magnetic_order_without_4f_moments": "antiferromagnetic"}, "notes_on_the_results": {"notes": ["With 1% less and more volume (steps of 0.01 in ln V), and the shape and atoms relaxed, in the same magnetic order, the pressure changes by +0.67 and −0.64 GPa, which is a bulk modulus of 65.3 GPa. Each 1% of volume changes a by 0.33% and c by 0.33%.", "The r²SCAN gap changes by +2 meV when squeezed and by −2 meV when stretched, so dE/d ln V is −0.24 eV and dE/dP is 3.6 meV per GPa.", "The least direct gap changes by +2 meV when squeezed and by −3 meV when stretched, so its dE/d ln V is −0.26 eV and its dE/dP is 3.9 meV per GPa.", "The integral of the spin density's size, which is 0.47 μB per atom, changes by −0.01% when squeezed and by +0.01% when stretched, so d ln m/d ln V is 0.01.", "A slope of under 1 eV in the volume is within the method's error, so even its sign is unsure.", "The remaining notes are on the crystal's structure and ground state.", "Calculated moments can open a gap as narrow as this crystal's in one that is really a metal, as r²SCAN's do in TaSe₂, though a real gap may also be wider."]}, "run_times": {"this_property": ["Our DFT code, r²SCAN relaxation in a fixed cell, 6 runs (36 atoms, 60 k-points, spin-polarised): from 40 s (2 steps) to 95 s (4 steps) on 16 vCPUs (AMD EPYC), summing to 6.7 min.", "Our DFT code, r²SCAN single point with band energies, 3 runs (36 atoms, 60 k-points, bands at 32 k-points, spin-polarised): 57 to 63 s each on 16 vCPUs (AMD EPYC), summing to 3.0 min.", "Together these used 2.6 vCPU-hours."]}}